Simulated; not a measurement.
{"formula": "Sr2Pt3Ga4Sn", "space_group": "P-4m2", "property": "optical response and colour of a metal", "method": {"name": "r²SCAN", "program": "dft", "known_error": "In our tests on 21 metals, its reflectance near 633 nm missed the measured one by 4 percentage points in the median, but by 19 to 28 in copper, TiN and AuAl₂, and in an earlier test by 38 in VN."}, "notes": ["The spectrum is that of independent particles, without local fields or spin–orbit coupling. The free electrons' damping isn't calculated, but taken as 0.1 eV. The transitions between bands are smeared by 0.1 eV, and their lifetimes, which would smooth peaks and dips, are left out.", "A reflectance is a flat surface's at normal incidence, and the colour is that of its mirror reflection in daylight. They and ε are means over polarisations. The film is free-standing and has that mean ε, and the sunlight is AM1.5G. The sphere is far smaller than the wavelength, and a value for a range is a mean over photon energy. The dip is the lowest clear local minimum from 390 to 750 nm, and its place is only rough.", "The lowest plasmon is taken as the first energy at which ε₁ rises through zero with an ε₂ under 2, or under 5 if that zero is sharp. The strongest peak of energy loss can lie far higher. Over 8 eV ε₁ often grazes zero, so the plasmon can be many eV wide, and another zero could have counted. Its energy hasn't been tested against measurement."], "structure": {"cell": {"a": 4.37, "c": 10.832}, "sites": [["Sr", "2g", 0, 0.5, 0.2581], ["Pt", "1a", 0, 0, 0], ["Pt", "2g", 0, 0.5, 0.6209], ["Ga", "1c", 0.5, 0.5, 0.5], ["Ga", "1d", 0, 0, 0.5], ["Ga", "2g", 0, 0.5, 0.8521], ["Sn", "1b", 0.5, 0.5, 0]], "relaxed_in": "r²SCAN", "starting_structure": "a calculated one from the Alexandria database"}, "values": {"unscreened_plasma_energy_of_free_electrons_eV": 4.76, "least_unscreened_plasma_energy_over_polarisations_eV": 2.68, "polarisation_of_plasmon_and_onset": "across c", "lowest_plasmon_eV": 13.1, "interband_onset_eV": null, "reflectance_percent": {"450 nm": 51, "550 nm": 65, "633 nm": 63, "650 nm": 61}, "permittivity_at_633_nm": {"ε1": -7.9, "ε2": 21}, "dip_in_reflectance": {"wavelength_nm": 720, "reflectance_percent": 57}, "interband_ε2": {"0.5 eV": 69, "0.75 eV": 38, "1 eV": 27, "1.25 eV": 29, "1.5 eV": 19, "2 eV": 20, "3 eV": 7.2, "5 eV": 6.2}, "plasmonic_quality_−ε1/ε2_at_633_nm": 0.37, "colour_CIELAB": {"L*": 84, "a*": -5, "b*": 11, "C*": 12}, "sunlight_absorbed_by_an_opaque_piece_percent": 36, "daylight_through_a_10_nm_film_percent": 27, "width_of_hyperbolic_range_eV": 0.0, "absorption_of_a_small_sphere_in_water_um2_per_um3": {"400 to 700 nm": 23, "700 to 1350 nm": 5.6}, "mean_interband_ε2_from_800_to_2500_nm": 33}, "ground_state": {"method": "r²SCAN", "program": "dft", "energy_above_hull_meV_per_atom": 38, "magnetic_order": "none"}, "notes_on_the_results": {"notes": ["The free electrons' plasma energy is 4.76 eV (5.5 across c and 2.7 along c). The plasmon is given for light polarised across c, where the crystal conducts best. That polarisation's ε₁ first rises through zero at 6.36 eV, but with an ε₂ of 4.1 that is too damped to count as a plasmon. With such a loss a zero counts only if its width is under a fifth of its energy, and this one's width is 1.98 eV. The lowest zero that is sharp, or has little loss, is the plasmon at 13.10 eV.", "For light polarised across c, the ε₂ of the transitions between bands is already over 1 at 0.3 eV, the lowest energy that is looked at, so no onset is given. A clear window, in which it stays under 1 just above the plasmon, is looked for only where the plasmon lies under 5 eV.", "At 633 nm, depending on the polarisation, it reflects 61% across c and 66% along c, a contrast of 5 points.", "The absorption of a small sphere of it in water has no strong, clear peak between 0.5 and 5 eV, but rises to 72 μm² per μm³ by 5 eV. The sphere's plasmon needs ε₁ near −3.5 and a small ε₂.", "From 2.88 eV to 3.75 eV, ε₁ is negative for one polarisation and positive for another, and that is the widest of several such stretches. But to count as hyperbolic it has to be larger in size than ε₂ in both, and no such range is 0.05 eV wide. Within that stretch it comes nearest at 3.07 eV, where ε is −2.5 + 7.6i across c and 2.5 + 7.7i along c."]}, "run_times": {"this_property": ["r²SCAN single point with independent-particle optics (10 atoms, 294 k-points, 147-point k-mesh for the optics, 159 bands, k·p interpolation between the k-points): 2.0 min on 4 vCPUs (AMD EPYC)."]}}